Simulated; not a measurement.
{"step": "Co(acac)* + H* → Co* + Hacac*", "abbreviations": {"Hacac": "acetylacetone (enol), C5H8O2", "acac": "acetylacetonate, C5H7O2"}, "face": "Co(0001)", "about": "Part of a network of reactions for the thermal atomic layer deposition of Co on itself. The slab was cut from the crystal at rev-vdW-DF2's lattice (a = 2.478, c = 4.003 Å), and is 6.0 Å thick, with its lowest 50% of atoms held. It's a magnet in rev-vdW-DF2, with up to 1.7 μB on an atom, and the learned potentials that proposed its structures take no spin. In rev-vdW-DF2's tests of this slab with Cl, CO and an adatom, a finer k-mesh than the energies' moved an energy of adsorption by up to 0.02 eV (1.2%), a wider cell (where the site was the same) by 0.01 eV (0.7%), and more held layers by 0.02 eV (0.9%), where the percentages are of those energies' mean size. r²SCAN+rVV10 makes the clean slab a stronger magnet than rev-vdW-DF2 does (1.80 μB an atom against 1.67), and can stand apart on it: counted from CH₄ and H₂, it puts a C atom 0.67 eV higher, against at most 0.13 on the pure metals without spin.", "method": "Plane-wave PAW DFT in our DFT code. rev-vdW-DF2 made the structures and vibrations, from starts that learned potentials proposed, and r²SCAN+rVV10, optB88-vdW and RPBE are single points on those structures. optB88-vdW is close kin to rev-vdW-DF2, so their agreement shows little, and RPBE has no dispersion, so it binds large fragments too weakly. A star marks what is adsorbed. Each fragment is alone in its cell on a clean face, where a film that grows is crowded and rough. Energies are electronic, with no zero-point energy unless they say so. The slab is Co64, with its lowest 32 atoms held, in a cell of 0.85 nm² by 22.5 Å, with a dipole correction. Its k-mesh is 2×2 shifted for structures and 3×3 shifted for energies, which are extrapolated from a Gaussian smearing of 0.2 eV. Each energy had a search for lower electronic states. rev-vdW-DF2's also tested for a magnet, and the other methods have spin only where it found one. Wavenumbers are with the slab held still, so by the reduced mass the stretch of a bond to one of its atoms is too low, by up to about half where that atom is much the lighter. Reactants and products are each at their lowest found, and apart, from runs that aren't among those timed here. Atoms count as bonded within 1.22 times the sum of their covalent radii plus 0.1 Å, and hollows of different stacking aren't told apart.", "search": "The learned potential PET-MAD began 64 scans, and refined the lowest. Another learned potential climbed from 32 copies of the lowest tops. DFT tried 2 of the lowest paths, and a lower one may exist. Moves between sites and conformers are taken to be faster than the step. One calculator jumped between all these structures, which is the likely cause of any warning on its trajectory's energy.", "known_errors": ["Against 15 barriers of small molecules on Ru, Rh, Ir and NiAl, derived from measurements (three are those of functionals that match molecular beams, one of them RPBE), the mean absolute error was 0.41 eV (46% of the mean size) in rev-vdW-DF2, 0.50 (55%) in r²SCAN+rVV10, 0.35 (39%) in optB88-vdW and 0.16 (18%) in RPBE. On average rev-vdW-DF2 put the 7 from the gas 0.56 eV (77%) too low, the 5 splittings on the surface 0.29 eV (31%) too low and the 3 recombinations 0.28 eV (22%) too high. In rev-vdW-DF2, 29 differences between them of over 0.2 eV (0.87 on average) were 58% off, and 86% had the right sign. So rev-vdW-DF2 missed our pass mark (0.2 eV and 25%, with differences under 50% off and 85% right in sign). RPBE met it. Trends between faces are barely tested. No measured case had a halogen, a precursor or a large ligand, or was on Mo or a silicide.", "In all 26 whole reactions that were checked against tabulated enthalpies (of metal halides, carbonyls and RuO₄), all four methods put the way from the gaseous precursor to the film too far uphill, by a mean 1.6 to 1.9 eV a molecule (47% to 57% of the mean size). Their spread doesn't show this error, and how it's shared among the steps is unknown.", "A random 162 steps were searched again on PET-MAD alone, about three times as hard and from another seed. In rev-vdW-DF2 its top was over 0.1 eV lower (about 14% of a typical barrier) in 24, and that much higher in 11. Only 10 of the lower ones were converged saddles that lead to the products, and those were at most 0.5 eV lower.", "As a test of the program alone, VASP made r²SCAN+rVV10 single points on the same structures for 1099 steps of smaller fragments without spin. Its barriers differed from our DFT code's by a mean 0.004 eV (0.6% of their mean size), and by at most 0.03."], "outcome": "On the lowest proposed path DFT couldn't converge this step's saddle, so the barrier is only an estimate, which may be too high or too low. The top is no stationary point: DFT relaxed it with its reacting coordinates held where PET-MAD's path was highest, and with springs on any other bond within the adsorbate that was about to part. ", "reaction_energy_eV": {"rev-vdW-DF2": 0.79, "r²SCAN+rVV10": 0.95, "optB88-vdW": 0.76, "RPBE": 0.69, "range": "0.26 eV, 33% of their mean size (0.19 eV without RPBE)", "signs": "agree"}, "in_rev-vdW-DF2": {"apart": {"Co(acac)*": "Co to 4 Co; C to 1 Co (×2); O to 2 Co; C to 3 Co", "H*": "H to 3 Co", "Co*": "Co to 3 Co", "Hacac*": "C to 1 Co (×2); O to 2 Co; C to 2 Co"}, "at_the_top": {"bonds_to_the_slab_Å": {"Co1–Co(s)": [2.18, 2.22, 2.39], "C6–Co(s)": [2.03], "O7–Co(s)": [2.07, 2.08], "C8–Co(s)": [2.08], "C10–Co(s)": [2.07]}, "own_bonds_Å": {"C2–C6": 1.5, "C6–O7": 1.35, "C6–C8": 1.47, "C8–C10": 1.45, "C10–C11": 1.51, "C10–O15": 1.41}, "bader_charge_e": -0.66, "bader_charges_e": {"Co1": 0.04, "C2": 0.03, "C6": 0.49, "O7": -1.08, "C8": -0.16, "C10": 0.38, "C11": 0.02, "O15": -1.06}, "work_function_eV": {"clean": 5.21, "with_it": 4.01}, "d_band_centre_of_the_bonded_atoms_when_clean_eV": -1.39, "moment_of_the_cell_μB": {"clean": 106.89, "with_it": 107.59}, "largest_move_of_a_slab_atom_Å": 0.16, "wavenumbers_cm-1": "49 66 86 103 139 145 157 179 206 216 230 235 265 284 348 374 403 410 470 521 576 763 826 854 941 964 987 1002 1079 1114 1165 1232 1309 1344 1354 1356 1405 1412 1417 1430 2900 2904 2943 2957 2986 3023 3063 3377"}}, "run_times": ["a search for a fragment's poses with the learned potential PET-MAD (79 atoms): 1,106 s on 16 vCPUs (Intel Xeon).", "a search for a step's saddles with the learned potential PET-MAD (80 atoms): 6,220 s on 16 vCPUs (Intel Xeon).", "rev-vdW-DF2 search for a saddle and its ends in our DFT code, with the learned potential PET-MAD choosing the steps (80 atoms): 4,246 s on 16 vCPUs (AMD EPYC).", "rev-vdW-DF2 relaxation of a slab in our DFT code (64 atoms): 82 s on 16 vCPUs (Intel Xeon).", "rev-vdW-DF2 single point on a slab in our DFT code, with a search for lower electronic states, 3 runs (64 to 80 atoms): 138 to 294 s each on 16 vCPUs (AMD EPYC, Intel Xeon).", "r²SCAN+rVV10 single point on a slab in our DFT code, with a search for lower electronic states, 2 runs (64 to 80 atoms): 241 to 567 s each on 16 vCPUs (AMD EPYC).", "optB88-vdW single point on a slab in our DFT code, with a search for lower electronic states, 2 runs (64 to 80 atoms): 163 to 277 s each on 16 vCPUs (AMD EPYC, Intel Xeon).", "RPBE single point on a slab in our DFT code, with a search for lower electronic states, 2 runs (64 to 80 atoms): 105 to 124 s each on 16 vCPUs (AMD EPYC).", "searches for saddles and their ends with a learned potential, and not DFT (80 atoms): 31 s on one shared H100.", "rev-vdW-DF2 force constants of an adsorbate by finite differences in our DFT code, 3 runs (80 atoms): 583 to 1,262 s each on 16 vCPUs (AMD EPYC, Intel Xeon)."]}